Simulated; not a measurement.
{"material": "amorphous In₂O₃", "defect": "interstitial C", "method": "These results are calculated by density functional theory, in the hybrid HSE06 unless a key names another functional. The film is modelled by 6 periodic cells, with no surface, which were chosen from 8 for a low energy and a wide gap. First the learned potential PET-MAD-S 1.6 quenched them from the melt at about 60 K/ps, with springs to keep hot anions from pairing. r²SCAN then aged each by keeping whichever of over 100 local disturbances lowered it, and r²SCAN+rVV10 relaxed it to zero stress. Plain r²SCAN then relaxed its atoms once more. Each site is a random hollow of a cell. The film only relaxes about the defect, and isn't melted or annealed with it, so an impurity that was there during growth may be bonded otherwise. The search can move the defect by a bond or more, and to another place at each charge. Our plane-wave PAW DFT code relaxed each charge at fixed volume and spin, first in r²SCAN (500 eV) from distorted starts and from the neighbouring charges' structures, and then in HSE06 (450 eV) from the best of those, at the k-point (¼, ¼, ¼), with Γ too for the band edges. Spin–orbit coupling and zero-point motion are left out. Charged cells have Kumagai and Oba's correction, and vertical levels that of Gake et al., both in our own code, with the film's dielectric constants from perturbation theory in r²SCAN, at Γ in one to three of its cells.", "known_error": "In our tests, mostly on vacancies, H and main-group guests in oxides and nitrides, a site's thermodynamic level in HSE06 moved by 0.05 eV in VASP at the same structures (root mean square), by 0.2 in a cell four times as large, and by 0.2 with 60% more starts, which moved a mean of six sites by 0.1. Most hardly moved, and a few by 1 eV or more. Those starts moved HSE06's vertical levels by 0.4 eV, and formation energies in both HSE06 and r²SCAN by 0.2, apart from two sites in Si₃N₄. Where we compared them, HSE06's gaps of such cells lay from about 1.5 eV under measured ones (SiO₂ and AlN) to about 1 over (Nb₂O₅), so whether a level near an edge is in a real film's gap isn't settled.", "check_against_measurements": "In HSE06, eleven vertical levels in amorphous oxides were 0.9 eV from measured absorption, photoemission and detrapping energies (root mean square), which misses our bar of 0.6, though an absorption also has the attraction that these leave out. The error in a change was 1.2 eV, against 2.1 for predicting none. HSE06's thermodynamic levels in two silicate glasses failed against redox potentials in melts: under 80% of pairs were in order, and changes were worse than predicting none. A melt compensates each charge and these cells don't, and the errors follow the defect's charge, by about 1 eV for each unit.", "definitions": "A level is the Fermi level at which two relaxed charges are equal in energy, whatever barrier lies between them. A vertical level keeps the atoms of its first charge, and has no attraction between electron and hole. Each method's edges are its own highest filled and lowest empty levels of the same cell with nothing added. They can be tail states, and they and the film's own traps can lie on the miscoordinated atoms that a fast quench leaves. U is the level at which a charge gains an electron less that at which it loses one. It is given only at sites where every carrier is on or beside the defect, and the spin on the C changes in both steps with no bond between anions made or broken, so its mean needn't be the difference of the mean levels. A carrier counts as spread if under about half of it lies in a sphere of 15 atoms' volume. So small a cell can't hold a shallow, hydrogen-like state. A state with no unpaired electron is spin-restricted. Each method has its own state of each charge, which is the lowest that it found, except that one with a spread carrier has to be 0.7 eV lower to count, and one with a carrier trapped elsewhere 0.5 eV. Charges that weren't tried can be lower, as the film itself can trap further carriers. A bond is any contact within 0.45 Å of the covalent radii's sum that no third atom bridges at over 80°. Formation energies have the Fermi level at the method's own valence edge, and exchange atoms with graphite. They leave out what the glass itself gained, where undoing the defect shows a gain. If the C held all the change, its formal valence would be the charge. An atom's spin or share is that in its Voronoi cell.", "charges_tried": ["+4", "+3", "+2", "+1", "0", "−1", "−2", "−3", "−4"], "site": "5 of 6", "place_angstrom": [1.38, 8.18, 6.69], "the_host_cells_atoms_by_number_of_bonds_in_r2scan": {"In": {"4": 1, "5": 16, "6": 25}, "O": {"3": 18, "4": 45}}, "structure_before_relaxing_made_from_the_r2scan_host": {"lattice_angstrom": [[11.082, 0.088, -0.515], [0.084, 11.219, 0.023], [-0.516, 0.017, 11.372]], "positions_angstrom": {"In1": [3.21, 7.1, 1.6], "In2": [7.76, 7.06, 2.15], "In3": [7.23, 2.77, 7.62], "In4": [1.59, 1.68, 11.07], "In5": [4.67, 5.06, 7.81], "In6": [4.17, 2.0, 8.85], "In7": [0.44, 5.51, 0.31], "In8": [4.69, 6.57, 4.82], "In9": [-0.03, 9.4, 11.03], "In10": [6.62, 4.74, 10.38], "In11": [10.27, 2.87, 4.94], "In12": [2.03, 4.19, 6.14], "In13": [7.79, 0.8, 4.27], "In14": [5.88, 9.59, 2.87], "In15": [7.46, 8.31, 5.59], "In16": [10.37, 0.81, 7.76], "In17": [8.93, 3.39, 1.87], "In18": [9.41, 5.43, 7.63], "In19": [0.04, 0.72, 2.55], "In20": [10.26, 8.63, 7.57], "In21": [7.61, 4.67, 4.9], "In22": [3.17, 10.27, 1.17], "In23": [5.38, -0.2, 6.3], "In24": [1.41, 6.4, 8.99], "In25": [2.42, 9.97, 8.76], "In26": [5.77, 4.24, 2.2], "In27": [1.27, 4.18, 2.99], "In28": [5.88, 1.47, 0.74], "In29": [9.35, 2.78, 10.25], "In30": [10.54, 6.9, 4.77], "In31": [8.58, 10.85, 1.21], "In32": [5.67, 8.15, 8.27], "In33": [0.11, 8.11, 2.44], "In34": [7.49, 10.87, 8.99], "In35": [2.67, 9.39, 4.57], "In36": [10.71, 10.42, 4.84], "In37": [3.27, 1.39, 3.31], "In38": [5.89, 9.52, -0.27], "In39": [2.15, 0.8, 6.39], "In40": [2.9, 4.56, 11.06], "In41": [8.24, 7.45, 10.25], "In42": [4.92, 3.01, 5.35], "O43": [6.7, 10.21, 4.72], "O44": [1.82, 8.74, 1.4], "O45": [0.97, 8.45, 9.26], "O46": [10.6, 10.17, 0.95], "O47": [9.93, 4.34, 0.31], "O48": [9.5, 8.92, 5.66], "O49": [8.37, 2.82, 3.85], "O50": [9.68, 10.19, 8.94], "O51": [6.86, 9.66, 7.29], "O52": [3.96, 1.11, 5.29], "O53": [8.23, 4.2, 9.09], "O54": [4.55, 5.49, 1.16], "O55": [7.71, 6.32, 0.2], "O56": [0.66, 10.52, 7.33], "O57": [10.6, 7.63, -0.2], "O58": [1.55, 10.74, 10.7], "O59": [6.84, 0.37, 2.34], "O60": [4.86, 2.38, 2.39], "O61": [2.57, 0.8, 8.45], "O62": [7.72, 5.04, 2.74], "O63": [6.73, 0.17, 10.93], "O64": [2.75, 3.33, 4.2], "O65": [5.63, 3.45, 9.09], "O66": [1.21, 6.13, 2.27], "O67": [6.93, 8.95, 9.85], "O68": [3.42, 7.65, 3.67], "O69": [1.97, 0.9, 1.71], "O70": [6.42, 7.64, 3.71], "O71": [8.74, 7.32, 8.28], "O72": [9.57, 11.17, 3.2], "O73": [7.42, 9.04, 1.39], "O74": [0.33, 4.84, 4.98], "O75": [9.01, 3.77, 6.41], "O76": [10.92, 2.77, 2.84], "O77": [11.05, 2.01, 9.34], "O78": [1.33, 0.1, 4.44], "O79": [5.76, 7.34, 6.39], "O80": [4.69, 11.21, 0.14], "O81": [4.67, 8.66, 1.22], "O82": [0.08, 6.66, 7.31], "O83": [2.88, 4.98, 8.99], "O84": [5.43, 4.7, 4.19], "O85": [6.99, 3.3, 0.66], "O86": [9.53, 1.6, 0.71], "O87": [5.79, 12.0, 8.19], "O88": [5.74, 6.25, 9.14], "O89": [3.49, 2.55, 10.79], "O90": [9.59, 0.9, 5.74], "O91": [1.75, 3.68, 0.8], "O92": [9.65, 7.33, 2.91], "O93": [4.15, 9.03, 9.37], "O94": [0.89, 2.47, 6.62], "O95": [6.27, 4.3, 6.54], "O96": [0.7, 8.58, 4.52], "O97": [3.92, 10.51, 3.19], "O98": [3.43, 9.99, 6.46], "O99": [1.84, 6.4, 11.13], "O100": [6.57, 1.68, 5.75], "O101": [8.49, 1.46, 8.64], "O102": [3.35, 5.79, 6.27], "O103": [3.7, 3.16, 7.07], "O104": [-0.19, 5.17, 9.62], "O105": [8.58, 6.38, 5.56], "C106": [1.38, 8.18, 6.69]}}, "gap_in_hse06_ev": 2.21, "gap_in_r2scan_ev": 1.24, "levels": [{"charges": "+4/+3", "above_valence_edge_in_hse06_ev": null, "below_conduction_edge_in_hse06_ev": null, "notes_on_hse06": ["Here there is no value, as a carrier is spread over the cell at charge +3."]}, {"charges": "+3/+2", "above_valence_edge_in_hse06_ev": null, "below_conduction_edge_in_hse06_ev": null, "notes_on_hse06": ["Here there is no value, as a carrier is spread over the cell at charge +3 and +2."]}, {"charges": "+2/+1", "above_valence_edge_in_hse06_ev": null, "below_conduction_edge_in_hse06_ev": null, "notes_on_hse06": ["Here there is no value, as a carrier is spread over the cell at charge +2 and +1."]}, {"charges": "+1/0", "above_valence_edge_in_hse06_ev": null, "below_conduction_edge_in_hse06_ev": null, "notes_on_hse06": ["Here there is no value, as a carrier is spread over the cell at charge +1 and 0."]}, {"charges": "0/−1", "above_valence_edge_in_hse06_ev": null, "below_conduction_edge_in_hse06_ev": null, "notes_on_hse06": ["Here there is no value, as a carrier is spread over the cell at charge 0 and −1."]}, {"charges": "−1/−2", "above_valence_edge_in_hse06_ev": null, "below_conduction_edge_in_hse06_ev": null, "notes_on_hse06": ["Here there is no value, as a carrier is spread over the cell at charge −1."]}, {"charges": "−2/−3", "above_valence_edge_in_hse06_ev": null, "below_conduction_edge_in_hse06_ev": null, "notes_on_hse06": ["Here there is no value, as a carrier is spread over the cell at charge −3."]}, {"charges": "−3/−4", "above_valence_edge_in_hse06_ev": null, "below_conduction_edge_in_hse06_ev": null, "notes_on_hse06": ["Here there is no value, as a carrier is spread over the cell at charge −3 and −4."]}], "gained_by_the_glass_itself_in_hse06_ev": 0.1, "gained_by_the_glass_itself_in_r2scan_ev": 0.14, "states_in_hse06": [{"charge": "+4", "unpaired_electrons": 0, "lowest_of_the_charges_tried_at_fermi_levels": "throughout the gap", "formation_energy_in_r2scan_ev": -6.17, "correction_included_in_hse06_ev": 1.87, "bonds_of_the_added_C": "O at 1.27, O at 1.28, O at 1.30 Å", "unpaired_electrons_tried_in_either_method": [0], "starts": {"HSE06": 1, "r²SCAN": 10}, "largest_force_ev_per_angstrom": 0.008, "relaxed_positions_of_atoms_that_moved_over_0.15_angstrom": {"In3": [7.4, 2.34, 7.39], "In4": [1.39, 1.83, 11.25], "In5": [4.98, 5.28, 7.65], "In6": [4.24, 2.22, 8.88], "In8": [4.81, 6.63, 4.73], "In9": [-0.15, 9.26, 11.16], "In10": [6.78, 4.77, 10.43], "In11": [10.35, 3.0, 4.81], "In12": [2.05, 4.36, 6.27], "In13": [7.87, 0.85, 4.15], "In16": [10.51, 1.51, 7.44], "In18": [8.59, 5.14, 7.62], "In20": [10.38, 9.0, 7.6], "In21": [7.61, 4.64, 4.74], "In23": [5.44, -0.09, 6.15], "In24": [2.57, 7.32, 9.45], "In25": [2.11, 10.42, 9.07], "In29": [9.17, 2.42, 10.22], "In32": [5.12, 8.53, 7.91], "In34": [7.41, 10.73, 8.99], "In40": [3.18, 4.45, 11.11], "In41": [8.09, 7.64, 10.21], "O45": [0.92, 8.58, 9.39], "O47": [9.82, 4.28, 0.02], "O50": [9.22, 9.35, 9.27], "O51": [6.76, 9.76, 7.21], "O53": [7.83, 3.52, 9.1], "O54": [4.49, 5.44, 1.34], "O55": [7.48, 6.47, 0.16], "O56": [0.49, 10.66, 7.56], "O57": [10.51, 7.41, -0.18], "O58": [1.26, 10.9, 10.91], "O61": [2.75, 0.9, 8.25], "O65": [4.88, 4.24, 9.62], "O67": [6.49, 8.88, 9.63], "O71": [10.91, 6.87, 7.03], "O75": [9.24, 3.41, 6.64], "O77": [11.02, 2.27, 9.32], "O78": [1.37, -0.03, 4.62], "O79": [5.89, 7.22, 6.43], "O82": [1.48, 5.49, 8.26], "O83": [4.36, 6.8, 8.79], "O87": [5.89, 12.28, 8.14], "O88": [7.47, 6.21, 8.86], "O89": [3.29, 2.44, 10.73], "O90": [9.68, 0.98, 5.53], "O93": [3.69, 9.18, 9.47], "O95": [6.55, 4.24, 6.67], "O98": [3.86, 9.71, 6.38], "O99": [1.97, 6.19, 11.03], "O100": [6.54, 1.73, 5.54], "O101": [8.71, 1.01, 8.48], "O102": [3.56, 5.73, 6.1], "O103": [3.79, 3.38, 7.18], "O104": [-0.52, 5.44, 9.25], "O105": [8.6, 6.19, 5.68], "C106": [0.28, 5.88, 8.36]}}, {"charge": "+3", "unpaired_electrons": 1, "carriers": "some spread over the cell", "bonds_of_the_added_C": "O at 1.27, O at 1.28, O at 1.29 Å", "atoms_with_most_spin": [{"atom": "In20", "spin": 0.02, "from_the_added_atom_angstrom": 3.2, "bonds": "O at 2.05, O at 2.07, O at 2.09, O at 2.19, O at 2.29 Å"}], "unpaired_electrons_tried_in_either_method": [1], "starts": {"HSE06": 2, "r²SCAN": 28}, "largest_force_ev_per_angstrom": 0.028, "relaxed_positions_of_atoms_that_moved_over_0.15_angstrom": {"In3": [7.4, 2.33, 7.38], "In4": [1.39, 1.83, 11.25], "In5": [4.99, 5.28, 7.65], "In6": [4.25, 2.22, 8.88], "In9": [-0.16, 9.26, 11.16], "In10": [6.79, 4.76, 10.43], "In11": [10.35, 3.0, 4.81], "In12": [2.06, 4.35, 6.26], "In13": [7.86, 0.85, 4.15], "In16": [10.52, 1.52, 7.44], "In18": [8.59, 5.14, 7.62], "In20": [10.38, 9.02, 7.6], "In21": [7.61, 4.65, 4.74], "In23": [5.44, -0.1, 6.15], "In24": [2.57, 7.32, 9.44], "In25": [2.12, 10.43, 9.07], "In29": [9.17, 2.42, 10.22], "In32": [5.12, 8.53, 7.91], "In34": [7.41, 10.73, 8.99], "In40": [3.18, 4.46, 11.1], "In41": [8.09, 7.64, 10.21], "O45": [0.92, 8.58, 9.38], "O47": [9.81, 4.28, 0.02], "O50": [9.22, 9.35, 9.28], "O51": [6.76, 9.76, 7.21], "O53": [7.83, 3.52, 9.1], "O54": [4.49, 5.44, 1.34], "O55": [7.47, 6.47, 0.16], "O56": [0.5, 10.67, 7.56], "O57": [10.51, 7.41, -0.18], "O58": [1.25, 10.91, 10.9], "O61": [2.76, 0.9, 8.26], "O65": [4.88, 4.24, 9.62], "O67": [6.49, 8.88, 9.63], "O71": [10.89, 6.86, 7.04], "O75": [9.24, 3.41, 6.65], "O77": [11.03, 2.29, 9.32], "O78": [1.36, -0.03, 4.61], "O79": [5.89, 7.21, 6.43], "O82": [1.48, 5.49, 8.27], "O83": [4.37, 6.8, 8.8], "O87": [5.9, 12.27, 8.14], "O88": [7.47, 6.22, 8.87], "O89": [3.31, 2.44, 10.74], "O90": [9.67, 0.98, 5.52], "O93": [3.69, 9.19, 9.47], "O95": [6.56, 4.24, 6.67], "O98": [3.86, 9.7, 6.39], "O99": [1.96, 6.19, 11.03], "O100": [6.54, 1.72, 5.54], "O101": [8.71, 1.01, 8.48], "O102": [3.55, 5.75, 6.12], "O103": [3.8, 3.39, 7.18], "O104": [-0.52, 5.42, 9.26], "O105": [8.6, 6.19, 5.68], "C106": [0.27, 5.87, 8.36]}}, {"charge": "+2", "unpaired_electrons": 0, "carriers": "some spread over the cell", "bonds_of_the_added_C": "O at 1.27, O at 1.28, O at 1.29 Å", "unpaired_electrons_tried_in_either_method": [0, 2], "starts": {"HSE06": 1, "r²SCAN": 44}, "largest_force_ev_per_angstrom": 0.011, "relaxed_positions_of_atoms_that_moved_over_0.15_angstrom": {"In3": [7.41, 2.33, 7.38], "In4": [1.4, 1.84, 11.25], "In5": [4.99, 5.28, 7.64], "In6": [4.26, 2.22, 8.88], "In9": [-0.16, 9.26, 11.16], "In10": [6.79, 4.76, 10.43], "In11": [10.35, 3.0, 4.81], "In12": [2.06, 4.35, 6.26], "In13": [7.86, 0.84, 4.14], "In16": [10.53, 1.52, 7.44], "In18": [8.59, 5.14, 7.62], "In20": [10.38, 9.02, 7.59], "In21": [7.61, 4.65, 4.74], "In23": [5.44, -0.1, 6.15], "In24": [2.57, 7.32, 9.44], "In25": [2.12, 10.43, 9.08], "In29": [9.18, 2.42, 10.22], "In32": [5.12, 8.53, 7.91], "In34": [7.42, 10.73, 8.99], "In40": [3.19, 4.47, 11.09], "In41": [8.09, 7.64, 10.21], "O45": [0.92, 8.58, 9.38], "O47": [9.81, 4.28, 0.01], "O50": [9.21, 9.35, 9.27], "O51": [6.77, 9.75, 7.21], "O53": [7.83, 3.52, 9.1], "O54": [4.49, 5.44, 1.34], "O55": [7.47, 6.47, 0.16], "O56": [0.51, 10.68, 7.55], "O57": [10.5, 7.41, -0.18], "O58": [1.25, 10.91, 10.9], "O61": [2.77, 0.91, 8.27], "O65": [4.89, 4.24, 9.62], "O67": [6.48, 8.87, 9.63], "O71": [10.91, 6.86, 7.03], "O75": [9.25, 3.4, 6.65], "O77": [11.04, 2.3, 9.32], "O78": [1.36, -0.03, 4.6], "O79": [5.89, 7.2, 6.43], "O82": [1.48, 5.47, 8.27], "O83": [4.37, 6.8, 8.8], "O87": [5.91, 12.27, 8.13], "O88": [7.47, 6.21, 8.87], "O89": [3.33, 2.43, 10.75], "O90": [9.67, 0.97, 5.52], "O93": [3.69, 9.19, 9.48], "O95": [6.57, 4.24, 6.67], "O98": [3.86, 9.7, 6.4], "O99": [1.96, 6.19, 11.03], "O100": [6.54, 1.72, 5.54], "O101": [8.72, 1.01, 8.48], "O102": [3.54, 5.75, 6.12], "O103": [3.81, 3.39, 7.19], "O104": [-0.53, 5.42, 9.25], "O105": [8.6, 6.2, 5.68], "C106": [0.27, 5.87, 8.36]}}, {"charge": "+1", "unpaired_electrons": 1, "carriers": "some spread over the cell", "bonds_of_the_added_C": "O at 1.27, O at 1.28, O at 1.28 Å", "atoms_with_most_spin": [{"atom": "In20", "spin": 0.12, "from_the_added_atom_angstrom": 3.3, "bonds": "O at 2.09, O at 2.11, O at 2.11, O at 2.27, O at 2.41 Å"}], "other_minima": [{"uncorrected_energy_over_this_in_hse06_ev": 0.53, "unpaired_electrons": 1, "carriers": "some trapped elsewhere in the film"}], "unpaired_electrons_tried_in_either_method": [1], "starts": {"HSE06": 4, "r²SCAN": 42}, "largest_force_ev_per_angstrom": 0.015, "relaxed_positions_of_atoms_that_moved_over_0.15_angstrom": {"In3": [7.42, 2.34, 7.38], "In4": [1.42, 1.85, 11.25], "In5": [5.0, 5.29, 7.63], "In6": [4.28, 2.24, 8.88], "In9": [-0.16, 9.27, 11.14], "In10": [6.8, 4.76, 10.43], "In11": [10.35, 3.01, 4.8], "In12": [2.06, 4.36, 6.26], "In13": [7.85, 0.84, 4.14], "In16": [10.53, 1.53, 7.44], "In18": [8.61, 5.15, 7.6], "In20": [10.34, 9.06, 7.58], "In21": [7.59, 4.64, 4.72], "In23": [5.42, -0.1, 6.15], "In24": [2.55, 7.32, 9.41], "In25": [2.12, 10.44, 9.08], "In29": [9.19, 2.43, 10.22], "In32": [5.11, 8.53, 7.91], "In34": [7.41, 10.73, 8.99], "In40": [3.2, 4.48, 11.08], "In41": [8.1, 7.65, 10.2], "O45": [0.91, 8.59, 9.35], "O47": [9.82, 4.28, 0.02], "O50": [9.19, 9.38, 9.32], "O51": [6.75, 9.76, 7.21], "O53": [7.84, 3.52, 9.1], "O54": [4.5, 5.46, 1.33], "O55": [7.48, 6.48, 0.15], "O56": [0.57, 10.74, 7.52], "O57": [10.52, 7.41, -0.19], "O58": [1.25, 10.92, 10.9], "O61": [2.81, 0.91, 8.27], "O65": [4.9, 4.25, 9.6], "O67": [6.47, 8.87, 9.62], "O71": [10.83, 6.76, 7.06], "O75": [9.27, 3.4, 6.67], "O77": [11.05, 2.3, 9.32], "O78": [1.35, -0.01, 4.57], "O79": [5.88, 7.2, 6.43], "O82": [1.48, 5.48, 8.27], "O83": [4.36, 6.79, 8.81], "O87": [5.92, 12.28, 8.13], "O88": [7.48, 6.21, 8.86], "O89": [3.36, 2.44, 10.76], "O90": [9.67, 0.98, 5.52], "O93": [3.69, 9.19, 9.47], "O95": [6.57, 4.23, 6.67], "O98": [3.86, 9.69, 6.38], "O99": [1.97, 6.2, 11.02], "O100": [6.53, 1.72, 5.54], "O101": [8.72, 1.02, 8.48], "O102": [3.52, 5.78, 6.13], "O103": [3.82, 3.41, 7.18], "O104": [-0.5, 5.34, 9.3], "O105": [8.58, 6.18, 5.66], "C106": [0.26, 5.82, 8.38]}}, {"charge": "0", "unpaired_electrons": 0, "carriers": "some spread over the cell", "bonds_of_the_added_C": "O at 1.26, O at 1.29, O at 1.30 Å", "shortest_new_or_shortened_unbridged_contacts_between_the_films_cations": ["In20–In41 at 2.98 Å"], "unpaired_electrons_tried_in_either_method": [0, 2], "starts": {"HSE06": 1, "r²SCAN": 45}, "largest_force_ev_per_angstrom": 0.024, "relaxed_positions_of_atoms_that_moved_over_0.15_angstrom": {"In3": [7.43, 2.32, 7.33], "In4": [1.39, 1.85, 11.27], "In5": [5.0, 5.34, 7.65], "In6": [4.26, 2.25, 8.88], "In8": [4.81, 6.66, 4.71], "In9": [-0.29, 9.33, 11.17], "In10": [6.78, 4.75, 10.45], "In11": [10.32, 3.0, 4.8], "In12": [2.07, 4.32, 6.24], "In13": [7.85, 0.82, 4.09], "In16": [10.51, 1.54, 7.42], "In18": [8.5, 5.14, 7.65], "In19": [0.0, 0.63, 2.69], "In20": [9.83, 8.23, 7.84], "In21": [7.61, 4.68, 4.7], "In22": [3.0, 10.26, 1.25], "In23": [5.42, -0.07, 6.13], "In24": [2.37, 7.5, 9.47], "In25": [1.93, 10.51, 9.05], "In29": [9.17, 2.39, 10.2], "In31": [8.61, 10.71, 0.97], "In32": [4.98, 8.57, 7.87], "In34": [7.33, 10.76, 9.01], "In38": [5.66, 9.55, -0.3], "In40": [3.13, 4.52, 10.98], "In41": [7.99, 7.71, 10.14], "O44": [1.79, 8.6, 1.24], "O45": [0.67, 8.7, 9.31], "O46": [10.69, 10.05, 1.22], "O47": [9.78, 4.25, 0.0], "O48": [9.54, 8.75, 5.75], "O50": [8.76, 9.8, 10.29], "O51": [6.73, 9.8, 7.21], "O53": [7.81, 3.5, 9.1], "O55": [7.5, 6.48, 0.13], "O56": [0.64, 10.89, 7.38], "O57": [10.47, 7.41, -0.2], "O58": [1.15, 10.95, 10.92], "O61": [2.82, 0.91, 8.29], "O63": [6.5, 0.19, 10.85], "O65": [4.86, 4.31, 9.6], "O67": [6.27, 8.86, 9.56], "O69": [1.91, 0.95, 1.86], "O71": [11.27, 6.62, 6.99], "O75": [9.26, 3.42, 6.67], "O77": [11.03, 2.28, 9.31], "O78": [1.32, -0.04, 4.55], "O79": [5.87, 7.24, 6.43], "O80": [4.53, 11.2, 0.29], "O82": [1.4, 4.87, 8.31], "O83": [4.03, 6.85, 8.6], "O87": [5.9, 12.31, 8.1], "O88": [7.23, 6.15, 8.85], "O89": [3.32, 2.48, 10.75], "O90": [9.6, 1.0, 5.54], "O93": [3.53, 9.28, 9.49], "O95": [6.57, 4.25, 6.64], "O96": [0.7, 8.48, 4.63], "O98": [3.84, 9.72, 6.36], "O99": [1.88, 6.2, 10.94], "O100": [6.53, 1.73, 5.49], "O101": [8.7, 1.0, 8.46], "O102": [3.57, 5.7, 6.04], "O103": [3.85, 3.4, 7.17], "O104": [-0.57, 5.35, 9.23], "O105": [8.64, 6.17, 5.72], "C106": [0.35, 5.55, 8.34]}}, {"charge": "−1", "unpaired_electrons": 1, "carriers": "some spread over the cell", "bonds_of_the_added_C": "O at 1.26, O at 1.29, O at 1.30 Å", "shortest_new_or_shortened_unbridged_contacts_between_the_films_cations": ["In20–In41 at 2.95 Å"], "atoms_with_most_spin": [{"atom": "In35", "spin": 0.05, "from_the_added_atom_angstrom": 5.8, "bonds": "O at 2.09, O at 2.13, O at 2.17, O at 2.21, O at 2.28 Å"}], "other_minima": [{"uncorrected_energy_over_this_in_hse06_ev": 0.42, "unpaired_electrons": 1, "carriers": "some trapped elsewhere in the film"}], "unpaired_electrons_tried_in_either_method": [1, 3], "starts": {"HSE06": 2, "r²SCAN": 43}, "largest_force_ev_per_angstrom": 0.02, "relaxed_positions_of_atoms_that_moved_over_0.15_angstrom": {"In3": [7.44, 2.32, 7.32], "In4": [1.41, 1.86, 11.27], "In5": [5.02, 5.34, 7.66], "In6": [4.28, 2.25, 8.89], "In8": [4.81, 6.66, 4.71], "In9": [-0.29, 9.33, 11.17], "In10": [6.77, 4.74, 10.45], "In11": [10.33, 3.0, 4.8], "In12": [2.08, 4.31, 6.24], "In13": [7.85, 0.83, 4.08], "In16": [10.52, 1.55, 7.43], "In18": [8.5, 5.13, 7.65], "In19": [0.0, 0.63, 2.7], "In20": [9.84, 8.23, 7.84], "In21": [7.62, 4.69, 4.69], "In22": [3.0, 10.26, 1.26], "In23": [5.43, -0.06, 6.14], "In24": [2.37, 7.5, 9.46], "In25": [1.93, 10.51, 9.05], "In29": [9.18, 2.39, 10.21], "In31": [8.61, 10.72, 0.97], "In32": [4.99, 8.57, 7.87], "In34": [7.34, 10.77, 9.01], "In38": [5.67, 9.54, -0.29], "In40": [3.13, 4.53, 10.98], "In41": [8.01, 7.7, 10.09], "O44": [1.79, 8.6, 1.23], "O45": [0.67, 8.7, 9.32], "O46": [10.69, 10.06, 1.22], "O47": [9.78, 4.25, 0.0], "O48": [9.54, 8.75, 5.76], "O50": [8.76, 9.8, 10.29], "O51": [6.76, 9.79, 7.2], "O53": [7.82, 3.5, 9.09], "O55": [7.52, 6.49, 0.11], "O56": [0.64, 10.89, 7.39], "O57": [10.47, 7.41, -0.2], "O58": [1.15, 10.95, 10.93], "O61": [2.81, 0.93, 8.31], "O62": [7.74, 5.08, 2.59], "O63": [6.5, 0.19, 10.85], "O65": [4.85, 4.32, 9.6], "O67": [6.27, 8.85, 9.56], "O69": [1.92, 0.96, 1.86], "O71": [11.3, 6.62, 7.01], "O75": [9.27, 3.41, 6.68], "O77": [11.04, 2.29, 9.32], "O79": [5.88, 7.25, 6.42], "O80": [4.53, 11.19, 0.3], "O82": [1.4, 4.84, 8.31], "O83": [4.02, 6.86, 8.58], "O87": [5.92, 12.3, 8.09], "O88": [7.18, 6.14, 8.82], "O89": [3.35, 2.47, 10.79], "O90": [9.6, 1.01, 5.55], "O93": [3.53, 9.27, 9.51], "O95": [6.59, 4.24, 6.62], "O98": [3.86, 9.73, 6.38], "O99": [1.87, 6.21, 10.94], "O100": [6.54, 1.73, 5.48], "O101": [8.71, 1.01, 8.47], "O102": [3.58, 5.69, 6.04], "O103": [3.87, 3.4, 7.18], "O104": [-0.57, 5.33, 9.22], "O105": [8.66, 6.16, 5.72], "C106": [0.36, 5.54, 8.35]}}, {"charge": "−2", "unpaired_electrons": 0, "carriers": "some trapped elsewhere in the film", "formation_energy_in_r2scan_ev": 8.04, "correction_included_in_hse06_ev": 0.16, "bonds_of_the_added_C": "O at 1.24, O at 1.31, In at 2.33 Å", "shortest_new_or_shortened_unbridged_contacts_between_the_films_cations": ["In20–In30 at 2.86 Å"], "trapped_pairs": [{"what": "a pair of electrons", "mainly_on": [{"atom": "In24", "share": 0.13, "from_the_added_atom_angstrom": 3.2, "bonds": "O at 2.08, O at 2.22, O at 2.33, O at 2.34, O at 2.47, In at 2.84 Å"}]}, {"what": "a pair of electrons", "mainly_on": [{"atom": "In30", "share": 0.18, "from_the_added_atom_angstrom": 4.3, "bonds": "O at 2.14, O at 2.23, O at 2.33, O at 2.46, In at 2.86 Å"}, {"atom": "In20", "share": 0.13, "from_the_added_atom_angstrom": 3.6, "bonds": "O at 2.08, O at 2.18, O at 2.21, O at 2.27, In at 2.86 Å"}]}], "other_minima": [{"uncorrected_energy_over_this_in_hse06_ev": -0.12, "unpaired_electrons": 0, "carriers": "some spread over the cell"}], "unpaired_electrons_tried_in_either_method": [0, 2], "starts": {"HSE06": 2, "r²SCAN": 33}, "largest_force_ev_per_angstrom": 0.051, "relaxed_positions_of_atoms_that_moved_over_0.15_angstrom": {"In3": [7.16, 2.47, 7.46], "In4": [1.29, 1.77, 11.19], "In5": [4.65, 5.32, 7.87], "In7": [0.59, 5.48, 0.16], "In10": [6.43, 4.61, 10.45], "In12": [1.75, 4.35, 6.7], "In16": [10.33, 0.64, 7.77], "In17": [9.13, 3.5, 1.85], "In18": [8.41, 5.4, 7.66], "In20": [10.54, 8.36, 7.46], "In23": [5.3, -0.1, 6.18], "In24": [2.88, 6.93, 9.39], "In26": [5.95, 4.2, 2.29], "In27": [1.33, 4.3, 3.16], "In28": [6.11, 1.52, 0.49], "In29": [9.13, 2.62, 10.23], "In30": [10.52, 6.95, 4.98], "In34": [7.51, 10.7, 8.89], "In35": [2.64, 9.49, 4.46], "In37": [3.46, 1.54, 3.17], "In40": [3.11, 4.38, 11.55], "In41": [8.21, 7.29, 10.23], "In42": [4.54, 3.3, 5.57], "O45": [1.18, 8.36, 9.31], "O47": [9.99, 4.33, 0.12], "O48": [9.31, 9.07, 5.78], "O50": [9.77, 9.99, 8.84], "O51": [6.68, 9.63, 7.26], "O52": [3.88, 1.3, 5.28], "O53": [7.92, 3.88, 9.11], "O54": [4.47, 5.48, 1.75], "O60": [4.76, 2.53, 1.85], "O61": [2.77, 0.68, 8.27], "O62": [7.87, 5.11, 2.82], "O63": [6.9, 0.01, 10.87], "O64": [2.89, 3.35, 4.05], "O65": [5.73, 2.61, 10.06], "O71": [9.3, 7.06, 8.52], "O74": [0.31, 4.84, 5.17], "O75": [8.73, 3.66, 6.36], "O77": [10.86, 1.93, 9.35], "O80": [4.78, 11.24, 0.03], "O82": [1.49, 5.19, 8.71], "O83": [4.44, 5.15, 10.09], "O84": [5.6, 4.62, 4.29], "O85": [7.25, 3.35, 0.9], "O87": [5.84, 12.07, 8.02], "O88": [6.67, 6.23, 8.77], "O89": [2.92, 2.65, 10.48], "O91": [1.73, 3.72, 0.99], "O93": [4.09, 8.93, 9.47], "O95": [6.11, 4.2, 6.86], "O97": [3.95, 10.63, 3.11], "O98": [3.49, 10.04, 6.26], "O99": [2.12, 6.32, 11.23], "O100": [6.46, 1.77, 5.54], "O101": [8.47, 1.25, 8.54], "O102": [3.46, 5.41, 5.97], "O103": [3.58, 3.38, 7.49], "O104": [-0.54, 4.51, 8.53], "O105": [8.39, 6.36, 5.7], "C106": [0.32, 5.0, 9.27]}}, {"charge": "−3", "unpaired_electrons": 1, "carriers": "some spread over the cell", "bonds_of_the_added_C": "O at 1.24, O at 1.31, In at 2.34 Å", "shortest_new_or_shortened_unbridged_contacts_between_the_films_cations": ["In20–In30 at 2.84 Å"], "atoms_with_most_spin": [{"atom": "In20", "spin": 0.03, "from_the_added_atom_angstrom": 3.6, "bonds": "O at 2.09, O at 2.19, O at 2.22, O at 2.28, In at 2.84 Å"}], "unpaired_electrons_tried_in_either_method": [1], "starts": {"HSE06": 1, "r²SCAN": 39}, "largest_force_ev_per_angstrom": 0.014, "relaxed_positions_of_atoms_that_moved_over_0.15_angstrom": {"In3": [7.16, 2.47, 7.47], "In4": [1.29, 1.77, 11.19], "In5": [4.64, 5.32, 7.88], "In7": [0.59, 5.47, 0.17], "In8": [4.72, 6.52, 4.68], "In10": [6.43, 4.61, 10.45], "In12": [1.75, 4.35, 6.7], "In16": [10.34, 0.64, 7.77], "In17": [9.14, 3.5, 1.85], "In18": [8.4, 5.4, 7.67], "In20": [10.54, 8.34, 7.45], "In23": [5.29, -0.11, 6.19], "In24": [2.88, 6.92, 9.4], "In26": [5.96, 4.21, 2.29], "In27": [1.33, 4.3, 3.17], "In28": [6.11, 1.52, 0.48], "In29": [9.13, 2.62, 10.23], "In30": [10.53, 6.94, 4.99], "In34": [7.52, 10.69, 8.89], "In35": [2.64, 9.49, 4.46], "In37": [3.47, 1.55, 3.16], "In40": [3.12, 4.36, 11.58], "In41": [8.21, 7.29, 10.24], "In42": [4.55, 3.29, 5.57], "O45": [1.18, 8.35, 9.32], "O47": [9.99, 4.33, 0.11], "O48": [9.29, 9.08, 5.78], "O50": [9.77, 9.98, 8.84], "O51": [6.68, 9.62, 7.26], "O52": [3.88, 1.3, 5.28], "O53": [7.93, 3.88, 9.11], "O54": [4.47, 5.49, 1.77], "O60": [4.74, 2.55, 1.82], "O61": [2.76, 0.67, 8.27], "O62": [7.87, 5.11, 2.82], "O63": [6.9, 0.0, 10.87], "O64": [2.9, 3.35, 4.05], "O65": [5.74, 2.61, 10.05], "O71": [9.28, 7.06, 8.52], "O74": [0.31, 4.84, 5.17], "O75": [8.73, 3.66, 6.37], "O77": [10.86, 1.95, 9.34], "O80": [4.78, 11.25, 0.01], "O82": [1.49, 5.17, 8.72], "O83": [4.44, 5.14, 10.12], "O84": [5.61, 4.61, 4.29], "O85": [7.25, 3.35, 0.89], "O87": [5.84, 12.07, 8.03], "O88": [6.66, 6.23, 8.78], "O89": [2.9, 2.66, 10.46], "O91": [1.72, 3.72, 1.0], "O92": [9.67, 7.36, 3.06], "O93": [4.09, 8.92, 9.47], "O95": [6.11, 4.2, 6.88], "O97": [3.95, 10.63, 3.11], "O98": [3.49, 10.02, 6.28], "O99": [2.13, 6.3, 11.23], "O100": [6.45, 1.77, 5.55], "O101": [8.47, 1.25, 8.55], "O102": [3.46, 5.4, 5.97], "O103": [3.58, 3.38, 7.5], "O104": [-0.55, 4.53, 8.52], "O105": [8.38, 6.36, 5.7], "C106": [0.32, 5.0, 9.27]}}, {"charge": "−4", "unpaired_electrons": 0, "carriers": "some spread over the cell", "bonds_of_the_added_C": "O at 1.24, O at 1.30, In at 2.35 Å", "shortest_new_or_shortened_unbridged_contacts_between_the_films_cations": ["In20–In30 at 2.80 Å", "In5–In24 at 2.82 Å"], "unpaired_electrons_tried_in_either_method": [0], "starts": {"HSE06": 1, "r²SCAN": 38}, "largest_force_ev_per_angstrom": 0.033, "relaxed_positions_of_atoms_that_moved_over_0.15_angstrom": {"In1": [3.17, 7.22, 1.75], "In3": [7.11, 2.47, 7.52], "In4": [1.32, 1.72, 11.12], "In5": [4.59, 5.44, 7.64], "In7": [0.6, 5.46, 0.21], "In8": [4.71, 6.46, 4.51], "In10": [6.4, 4.67, 10.43], "In12": [1.72, 4.36, 6.7], "In16": [10.33, 0.62, 7.77], "In17": [9.13, 3.51, 1.86], "In18": [8.46, 5.38, 7.69], "In20": [10.62, 8.31, 7.45], "In22": [3.21, 10.37, 1.05], "In24": [3.03, 6.77, 9.57], "In26": [5.99, 4.29, 2.26], "In27": [1.32, 4.31, 3.22], "In28": [6.11, 1.56, 0.46], "In29": [9.13, 2.62, 10.25], "In30": [10.53, 6.97, 5.0], "In34": [7.53, 10.69, 8.9], "In35": [2.63, 9.54, 4.52], "In37": [3.46, 1.55, 3.13], "In40": [3.1, 4.31, 11.81], "In42": [4.55, 3.22, 5.55], "O45": [1.27, 8.29, 9.32], "O47": [10.0, 4.33, 0.12], "O48": [9.28, 9.05, 5.77], "O50": [9.78, 9.96, 8.83], "O51": [6.69, 9.59, 7.25], "O53": [7.92, 3.88, 9.12], "O54": [4.36, 5.55, 2.18], "O60": [4.68, 2.66, 1.74], "O61": [2.71, 0.68, 8.31], "O62": [7.89, 5.13, 2.84], "O63": [6.88, 0.04, 10.86], "O64": [2.87, 3.29, 4.09], "O65": [5.66, 2.7, 10.02], "O68": [3.5, 7.88, 3.72], "O71": [9.34, 7.05, 8.53], "O74": [0.27, 4.84, 5.19], "O75": [8.72, 3.64, 6.4], "O77": [10.84, 1.92, 9.34], "O79": [5.61, 7.23, 6.28], "O80": [4.77, 11.29, -0.03], "O82": [1.5, 5.24, 8.72], "O83": [4.46, 5.35, 10.62], "O84": [5.65, 4.52, 4.3], "O85": [7.25, 3.37, 0.88], "O88": [6.73, 6.25, 8.81], "O89": [2.81, 2.81, 10.39], "O91": [1.7, 3.72, 1.09], "O92": [9.66, 7.4, 3.09], "O93": [4.13, 8.8, 9.45], "O95": [6.08, 4.2, 6.88], "O97": [3.93, 10.66, 3.1], "O99": [2.09, 6.28, 11.34], "O100": [6.43, 1.74, 5.6], "O101": [8.45, 1.24, 8.55], "O102": [3.4, 5.4, 5.83], "O103": [3.55, 3.4, 7.44], "O104": [-0.5, 4.5, 8.56], "O105": [8.38, 6.35, 5.73], "C106": [0.36, 5.01, 9.29]}}]}